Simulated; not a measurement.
{"formula": "Rb3K2PuO6", "space_group": "C2/m", "property": "refractive index and optical absorption", "method": {"name": "r²SCAN by independent particles, moved to HSE06's gap, without excitons, local fields, phonons or spin–orbit coupling", "program": "dft", "known_error": "We have no test on magnets, and in our tests on 54 other crystals with direct gaps over 1.2 eV, it missed the refractive index measured below the gap by 3% on average."}, "notes": ["In a magnet one shift for all transitions is crude, and those within an ion's own shell, which colour many such crystals, are missing. With Pu, spin–orbit coupling could lower the edge by anything from almost nothing to about 1.2 eV, and no value from this spectrum is corrected for that. If p, d or f levels of Pu form a band edge, spin–orbit coupling mixes them, which can brighten a weak or forbidden transition, though not one that parity forbids. r²SCAN misplaces the f levels of Pu, so the transitions from or to them are unreliable.", "Spin–orbit coupling, which is left out, splits a partly filled f shell, and may change the gap and this spectrum markedly.", "The onsets share the error of HSE06's gap. We have no test on such magnets, and in our tests on four magnetic dioxides of actinides HSE06 missed the measured gap by 0.3 eV on average.", "The remaining notes are on the crystal's structure and ground state.", "A partly filled 5f shell has several states in r²SCAN, and a calculation can end in one that is up to 0.1 eV per atom above the lowest, with another gap and another ranking of the magnetic orders.", "r²SCAN puts the filled 5f levels of plutonium too high and the empty ones too low, so the real gap may be much wider than r²SCAN's, as it was by 1.5 to 2 eV in our tests of three dioxides.", "With spin–orbit coupling a gap in r²SCAN is usually too narrow, so it needn't be nearer the real one than the gap without.", "r²SCAN can choose the wrong magnetic order, or give one to a crystal that really has none."], "caution": "The crystal's structure or ground state is in some doubt; see the notes after the results.", "structure": {"cell": {"a": 6.551, "b": 11.216, "c": 6.582, "beta": 109.2}, "sites": [["Rb", "2a", 0, 0, 0], ["Rb", "4g", 0, 0.3257, 0], ["K", "4h", 0, 0.1656, 0.5], ["Pu", "2d", 0, 0.5, 0.5], ["O", "4i", 0.3133, 0, 0.691], ["O", "8j", 0.1895, 0.3726, 0.6878]], "relaxed_in": "r²SCAN", "starting_structure": "a calculated one from the Alexandria database"}, "values": {"refractive_index_at_long_wavelengths": 1.87, "electronic_permittivity": 3.5, "refractive_index_at_589_nm": 1.94, "refractive_index_at_589_nm_by_polarisation": {"along a": 1.94, "along b": 1.94, "perpendicular to the ab plane": 1.96}, "birefringence_at_long_wavelengths": 0.02, "birefringence_at_589_nm": 0.024, "abbe_number": 14, "onset_of_direct_absorption_at_1_per_μm_eV": 3.58, "onset_above_band_gap_eV": 0.05, "onset_of_direct_absorption_at_10_per_μm_eV": 3.63, "direct_absorption_at_589_nm_per_μm": 0, "efficiency_of_an_ideal_solar_cell_0.5_μm_thick_by_direct_absorption_percent": 1.0}, "ground_state": {"method": "r²SCAN", "program": "dft", "energy_above_hull_meV_per_atom": 0, "magnetic_order": "ferromagnetic", "kind_of_order_is_decided_in_this_method": false}, "notes_on_the_results": {"notes": ["Every transition is moved up by 1.11 eV, which makes the least direct gap 3.54 eV, as in HSE06. That is also its band gap, to within 0.02 eV.", "The transition across r²SCAN's least direct gap, at Γ, is forbidden or nearly so: its Kane energy 2|p|²/m is under 0.01 eV. The first transition at that point whose mean Kane energy is 1 eV or more lies 2.75 eV higher. But absorption is strong just above that gap, so the transition across the least direct gap doesn't describe the edge.", "The polarisations' onsets lie close together: their spread, from where one reaches 1 per μm to where all do, is 0.03 eV.", "Up to 11 eV, the mean ε₂, smoothed by 0.1 eV, has 6 peaks, of which the lowest in energy and the most prominent are 3.8 at 3.9 eV, 5.8 at 6.0 eV, 6.6 at 6.9 eV and 3.2 at 7.8 eV.", "The remaining notes are on the crystal's structure and ground state.", "The ground state's moments on plutonium are the spins alone, without the orbital moments that spin–orbit coupling brings. The real moments on plutonium, and their order, may be quite different, or they may vanish.", "The magnetic order is undecided, since the lowest states are too close to rank with confidence."]}, "run_times": {"this_property": ["HSE06 single point with band energies, 2 runs (12 atoms, 36 k-points, bands at 5 k-points, spin-polarised): 2.0 to 3.8 min each on 16 vCPUs (AMD EPYC).", "PBEsol+U single point, 2 runs (12 atoms, 18 k-points, spin-polarised): 13 to 15 s each on 4 vCPUs (Intel Xeon).", "PBEsol+U search for the lowest filling of the orbitals (12 atoms, 18 k-points, spin-polarised, light settings): 66 s on 4 vCPUs (Intel Xeon).", "r²SCAN single point with independent-particle optics, 2 runs (12 atoms, 192 k-points, spin-polarised): 28 s (1 k-point for the optics, 32 empty bands) and 3.5 min (57 empty bands, k·p interpolation between the k-points) on 16 vCPUs (AMD EPYC).", "Together these used 2.7 vCPU-hours."]}}